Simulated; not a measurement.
{"formula": "Ta4CrSi3", "space_group": "I4/mcm", "property": "magnetic moments under pressure", "method": {"name": "r²SCAN, from cells of slightly less and more volume with the shape and atoms relaxed, at 0 K", "program": "dft", "known_error": "In our tests of r²SCAN on three strongly magnetic metals, the net moment's fall with pressure was within 12% of the measured one in two of them, but three times too small in YFe₂, and in 29 crystals whose d ln m/d ln V was 1 or more, another meta-GGA found no magnetic order in half, and typically differed by a factor of two in the rest."}, "notes": ["The values leave out spin–orbit coupling.", "The remaining notes are on the crystal's structure and ground state.", "r²SCAN puts the magnetic metals Cr, Fe and Co too low in energy beside many of their compounds, so one that has been made can seem unstable, most of all where that element is among its competing phases.", "r²SCAN can give a metal moments that are too large, or that the real one lacks, and can choose the wrong order."], "structure": {"cell": {"a": 9.91, "c": 4.92}, "sites": [["Ta", "16k", 0.08, 0.2183, 0], ["Cr", "4b", 0, 0.5, 0.25], ["Si", "4a", 0, 0, 0.25], ["Si", "8h", 0.1576, 0.6576, 0]], "relaxed_in": "r²SCAN", "starting_structure": "a guess, made by putting other elements into a known structure and scaling its cell"}, "values": {"log_moment_slope_with_log_volume": 2.19, "hydrostatic_bulk_modulus_GPa": 205}, "ground_state": {"method": "r²SCAN", "program": "dft", "energy_above_hull_meV_per_atom": 22, "magnetic_order": "antiferromagnetic"}, "notes_on_the_results": {"notes": ["With 2% less and more volume (steps of 0.02 in ln V), and the shape and atoms relaxed, in the same magnetic order, the pressure changes by +4.28 and −3.93 GPa, which is a bulk modulus of 205 GPa. Each 1% of volume changes a by 0.32% and c by 0.36%.", "The integral of the spin density's size, which is 0.41 μB per atom, changes by −4.54% when squeezed and by +4.21% when stretched, so d ln m/d ln V is 2.19."]}, "run_times": {"this_property": ["r²SCAN relaxation in a fixed cell, 5 runs (32 atoms, 180 k-points, spin-polarised): from 90 s to 3.0 min (both of those: 2 steps) on 16 vCPUs (Intel Xeon), summing to 10 min."]}}